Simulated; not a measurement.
{"material": "amorphous Dy₁O₀.₉₁N₀.₃₉ on 4H-SiC", "family": "amorphous insulators on GaN and silicon carbide", "design": {"channel": "4H-SiC", "host": "Dy", "guest": null, "share": 0.4, "nitrogen": 0.3}, "what": "one cell of amorphous Dy₁O₀.₉₁N₀.₃₉", "formula": "Dy43N17O39", "method": "Quenched from the melt with the learned potential PET-MAD, which also gave the vibrations, and relaxed with its cell in r²SCAN (our DFT code). The gap with vibrations is from one snapshot, so its difference from the gap at rest is noisy. A gap is at Γ. It passes over one filled level for every 20 anions, and up to as many empty ones that are spread over fewer than ten atoms. The optical permittivity is from r²SCAN in VASP.", "check_against_measurements": {"summary": "Barriers for holes were compared with 18 photoemission values from three groups, mostly of simple oxides on GaN. A change of insulator within one group's values was 0.63 eV off, against 1.03 eV for predicting no change, but among the metal oxides alone it was hardly better than predicting no change. Barriers for electrons failed the same check (1.6 eV off, no better than no change), and oxynitrides, the interface's own dipole and the other properties are unchecked.", "properties": {"barrier for holes": {"bar": "missed, with an error in a change of 0.63 eV, where 0.5 was allowed and predicting no change gives 1.03", "least_change_taken_as_resolved": "0.65 eV"}}, "failed": {"barrier for electrons": "an error in a change of 1.63 eV, against a bar of 0.50 and 1.60 for predicting no change"}}, "known_limit": "Against 12 measured cases on GaN and SiC, ten of this method's conduction edges were within about 0.8 eV, as often high as low. MgO's was about 3 eV too low, and that of an oxide of Al and Ti 1.5 eV too high. So a change in the barrier for electrons between insulators was no better than predicting none. Where our DFT code holds a lanthanide's 4f shell in the core, it uses pslibrary's PAW files with an added f projector. That projector was set by agreement with VASP, so a repeat in VASP isn't wholly independent.", "caveats": ["The learned potential treated Dy as Y. DFT has Dy with its 4f shell in the core, so the edges leave out any 4f levels.", "By our own rule, a cell is partly crystallised if its cations' strongest Bragg peak is over half a perfect crystal's. Glassy ones have 0.15 to 0.4 of it, and some lie between.", "The hybrid's gaps of these glasses can miss those of real films by about 2 eV either way. Silica's is 9.9 eV against a measured 8.9 (Afanas'ev and Stesmans, 2000), and MgO's barriers on GaN are 2.3 eV for holes and 0.1 for electrons, against a measured 1.2 and 2.8 (Supardan and colleagues, 2019)."], "quench_ps": 13.8, "partly_crystallised": true, "density_g_cm3": 8.264, "optical_permittivity_zz": 4.724, "gap_ev": {"r2scan": 2.241, "hse06": 2.946, "dielectric_dependent_pbe0": 3.385, "dielectric_dependent_pbe0_with_vibrations": 3.11}, "cations": {"Dy": {"anions_around": 5.581, "median_bond_angstrom": 2.297}}, "largest_force_left_ev_angstrom": 0.035, "structure_from_learned_potential": {"lattice_angstrom": [[11.685, 0.0, 0.0], [0.0, 11.685, 0.0], [0.0, 0.0, 11.685]], "sites_fractional": [["Dy", 0.9858, 0.2656, 0.6217], ["Dy", 0.5125, 0.5001, 0.54], ["O", 0.4266, 0.897, 0.3942], ["Dy", 0.4417, 0.2376, 0.4205], ["Dy", 0.1785, 0.4699, 0.1515], ["O", 0.7847, 0.1315, 0.9391], ["Dy", 0.4739, 0.9993, 0.6117], ["Dy", 0.684, 0.2258, 0.6034], ["O", 0.5699, 0.4078, 0.39], ["O", 0.6134, 0.397, 0.6666], ["Dy", 0.6684, 0.289, 0.0181], ["N", 0.531, 0.6294, 0.9088], ["Dy", 0.6648, 0.5117, 0.8245], ["Dy", 0.2526, 0.9484, 0.3094], ["N", 0.8346, 0.713, 0.0635], ["O", 0.7754, 0.4458, 0.9586], ["O", 0.8012, 0.3313, 0.1747], ["Dy", 0.9611, 0.4423, 0.3926], ["O", 0.8548, 0.9245, 0.7681], ["N", 0.8182, 0.8023, 0.4583], ["Dy", 0.2219, 0.4546, 0.6279], ["Dy", 0.1895, 0.292, 0.9007], ["Dy", 0.9727, 0.2484, 0.1118], ["N", 0.5351, 0.3836, 0.1319], ["O", 0.3783, 0.5763, 0.4297], ["N", 0.5542, 0.1404, 0.7187], ["N", 0.7735, 0.6454, 0.7356], ["O", 0.3427, 0.122, 0.538], ["Dy", 0.3988, 0.2355, 0.1255], ["O", 0.3425, 0.5786, 0.1265], ["Dy", 0.4385, 0.5126, 0.2673], ["N", 0.1052, 0.6284, 0.0727], ["Dy", 0.7652, 0.2127, 0.3337], ["O", 0.0578, 0.1022, 0.6886], ["Dy", 0.1899, 0.0249, 0.5844], ["Dy", 0.9, 0.5291, 0.0716], ["Dy", 0.452, 0.3004, 0.7452], ["Dy", 0.159, 0.0403, 0.0359], ["O", 0.2645, 0.7255, 0.8793], ["Dy", 0.5019, 0.9751, 0.2249], ["O", 0.8525, 0.0669, 0.4299], ["N", 0.3029, 0.4268, 0.8069], ["Dy", 0.9395, 0.5602, 0.685], ["Dy", 0.1744, 0.2326, 0.3359], ["Dy", 0.4553, 0.0129, 0.946], ["Dy", 0.9768, 0.0161, 0.295], ["O", 0.4981, 0.9087, 0.7892], ["O", 0.8494, 0.1078, 0.196], ["O", 0.8316, 0.1467, 0.6842], ["O", 0.196, 0.7982, 0.3994], ["O", 0.0508, 0.8717, 0.5899], ["N", 0.0532, 0.4073, 0.7291], ["N", 0.444, 0.8675, 0.0792], ["N", 0.3096, 0.1361, 0.9607], ["O", 0.0496, 0.1748, 0.955], ["O", 0.3638, 0.1135, 0.2755], ["Dy", 0.6805, 0.4637, 0.245], ["Dy", 0.3447, 0.7438, 0.4958], ["O", 0.6783, 0.9029, 0.2325], ["O", 0.0559, 0.3646, 0.2529], ["Dy", 0.7824, 0.7312, 0.2651], ["O", 0.3209, 0.3465, 0.2874], ["N", 0.6672, 0.9373, 0.6042], ["N", 0.0156, 0.6761, 0.8098], ["Dy", 0.8473, 0.7679, 0.8698], ["Dy", 0.4291, 0.475, 0.9775], ["Dy", 0.4323, 0.7328, 0.7824], ["O", 0.6892, 0.8861, 0.9437], ["O", 0.8427, 0.3207, 0.4765], ["Dy", 0.6785, 0.003, 0.7876], ["O", 0.5515, 0.3622, 0.8899], ["O", 0.3055, 0.8854, 0.6437], ["O", 0.9675, 0.8312, 0.2675], ["O", 0.1274, 0.0501, 0.4135], ["N", 0.6121, 0.145, 0.4295], ["O", 0.188, 0.8817, 0.1434], ["O", 0.283, 0.3647, 0.0445], ["Dy", 0.6022, 0.7389, 0.0537], ["Dy", 0.7344, 0.0118, 0.0762], ["O", 0.5107, 0.6844, 0.6095], ["N", 0.0981, 0.1269, 0.1934], ["Dy", 0.293, 0.7454, 0.0647], ["N", 0.612, 0.6362, 0.2277], ["Dy", 0.8893, 0.9708, 0.5943], ["O", 0.861, 0.5503, 0.2689], ["Dy", 0.0158, 0.7913, 0.0917], ["Dy", 0.6917, 0.9606, 0.4197], ["Dy", 0.9404, 0.076, 0.848], ["Dy", 0.1516, 0.7818, 0.7296], ["N", 0.5656, 0.1084, 0.084], ["O", 0.2426, 0.6466, 0.6415], ["O", 0.1035, 0.3261, 0.489], ["O", 0.0064, 0.5807, 0.5069], ["Dy", 0.0162, 0.7558, 0.4419], ["O", 0.0113, 0.9312, 0.9591], ["O", 0.0534, 0.4078, 0.0123], ["Dy", 0.6938, 0.7481, 0.5983], ["Dy", 0.1361, 0.5583, 0.8913], ["O", 0.3898, 0.3639, 0.5704]]}, "structure_after_r2scan": {"lattice_angstrom": [[11.7, -0.266, -0.062], [-0.266, 11.48, -0.111], [-0.062, -0.111, 11.751]], "sites_fractional": [["Dy", 0.9954, 0.2692, 0.6217], ["Dy", 0.5116, 0.4994, 0.5303], ["O", 0.4807, 0.8948, 0.427], ["Dy", 0.4415, 0.2304, 0.4181], ["Dy", 0.1736, 0.4624, 0.1414], ["O", 0.7937, 0.1355, 0.9475], ["Dy", 0.4757, 0.9939, 0.6162], ["Dy", 0.6924, 0.2203, 0.6098], ["O", 0.5653, 0.4053, 0.3813], ["O", 0.6104, 0.3927, 0.6565], ["Dy", 0.6636, 0.2883, 0.0087], ["N", 0.5295, 0.6217, 0.9029], ["Dy", 0.6605, 0.5113, 0.8172], ["Dy", 0.2199, 0.9691, 0.3], ["N", 0.8351, 0.7128, 0.0678], ["O", 0.7685, 0.4492, 0.9493], ["O", 0.7996, 0.339, 0.1597], ["Dy", 0.9635, 0.4533, 0.3939], ["O", 0.8559, 0.9274, 0.7703], ["N", 0.8234, 0.8136, 0.4577], ["Dy", 0.225, 0.4583, 0.6257], ["Dy", 0.1955, 0.2685, 0.8815], ["Dy", 0.9657, 0.2426, 0.1131], ["N", 0.5302, 0.3775, 0.1239], ["O", 0.3816, 0.5821, 0.4198], ["N", 0.5641, 0.1381, 0.7262], ["N", 0.7713, 0.6516, 0.7322], ["O", 0.3522, 0.1235, 0.549], ["Dy", 0.3931, 0.2303, 0.1244], ["O", 0.3407, 0.5703, 0.1169], ["Dy", 0.4382, 0.513, 0.2581], ["N", 0.1052, 0.6275, 0.0729], ["Dy", 0.7602, 0.2197, 0.3419], ["O", 0.0955, 0.1396, 0.7172], ["Dy", 0.1906, 0.0324, 0.595], ["Dy", 0.8921, 0.5217, 0.0747], ["Dy", 0.4531, 0.2935, 0.729], ["Dy", 0.1525, 0.0351, 0.0352], ["O", 0.264, 0.718, 0.8764], ["Dy", 0.4981, 0.9638, 0.2199], ["O", 0.8403, 0.0831, 0.4414], ["N", 0.3049, 0.4164, 0.7991], ["Dy", 0.9331, 0.5628, 0.6803], ["Dy", 0.1666, 0.2452, 0.342], ["Dy", 0.4539, 0.0033, 0.9445], ["Dy", 0.958, 0.0208, 0.3112], ["O", 0.5018, 0.8992, 0.7889], ["O", 0.8444, 0.1147, 0.2061], ["O", 0.8484, 0.1527, 0.688], ["O", 0.2048, 0.82, 0.4089], ["O", 0.0506, 0.8818, 0.6016], ["N", 0.0506, 0.4181, 0.729], ["N", 0.4506, 0.8561, 0.0724], ["N", 0.3075, 0.1207, 0.9536], ["O", 0.0525, 0.174, 0.9664], ["O", 0.3662, 0.0973, 0.2765], ["Dy", 0.6765, 0.46, 0.2412], ["Dy", 0.3534, 0.7508, 0.4943], ["O", 0.6793, 0.9052, 0.2335], ["O", 0.0517, 0.3621, 0.2543], ["Dy", 0.7822, 0.7343, 0.2633], ["O", 0.3214, 0.3376, 0.2805], ["N", 0.6757, 0.9392, 0.6109], ["N", 0.0164, 0.6735, 0.8074], ["Dy", 0.8564, 0.7718, 0.8731], ["Dy", 0.4231, 0.4642, 0.9663], ["Dy", 0.43, 0.7197, 0.7787], ["O", 0.6944, 0.88, 0.9475], ["O", 0.8455, 0.3339, 0.4785], ["Dy", 0.6789, 0.9961, 0.7942], ["O", 0.5464, 0.3564, 0.881], ["O", 0.3053, 0.8916, 0.6459], ["O", 0.9822, 0.8383, 0.2728], ["O", 0.1122, 0.0688, 0.4307], ["N", 0.6103, 0.1496, 0.4368], ["O", 0.1966, 0.8814, 0.1368], ["O", 0.2725, 0.3495, 0.0365], ["Dy", 0.6045, 0.7323, 0.047], ["Dy", 0.7319, 0.0131, 0.0795], ["O", 0.5118, 0.6812, 0.6093], ["N", 0.0968, 0.1121, 0.2039], ["Dy", 0.2899, 0.738, 0.0594], ["N", 0.6122, 0.6325, 0.2237], ["Dy", 0.8762, 0.9675, 0.592], ["O", 0.8582, 0.5535, 0.2738], ["Dy", 0.0172, 0.789, 0.0966], ["Dy", 0.6677, 0.959, 0.4235], ["Dy", 0.9426, 0.0831, 0.8462], ["Dy", 0.1586, 0.7793, 0.7294], ["N", 0.5628, 0.1008, 0.085], ["O", 0.2569, 0.65, 0.6411], ["O", 0.1073, 0.3462, 0.4897], ["O", 0.0088, 0.5947, 0.5114], ["Dy", 0.0197, 0.769, 0.448], ["O", 0.0085, 0.924, 0.9562], ["O", 0.037, 0.4074, 0.0148], ["Dy", 0.6929, 0.7473, 0.5948], ["Dy", 0.1233, 0.5458, 0.8868], ["O", 0.3847, 0.3657, 0.5602]]}, "run_times": ["r²SCAN and HSE06 on the channel's crystal in our DFT code (8 atoms): 8 s on 16 vCPUs (Intel Xeon).", "melt, quench and vibrations of the glass with PET-MAD, 6 runs (99 atoms): 1,450 to 2,124 s each on 4 vCPUs (AMD EPYC).", "r²SCAN relaxation of the glass in our DFT code, 6 runs (99 atoms): 302 to 860 s each on 16 vCPUs (Intel Xeon).", "levels of the glass in our DFT code, once with HSE06 and twice with dielectric-dependent PBE0, 6 runs (99 atoms): 347 to 723 s each on 16 vCPUs (Intel Xeon).", "melt and quench of the insulator on the channel with PET-MAD, 10 runs (273 atoms): 664 to 1,235 s each on 16 vCPUs (AMD EPYC, Intel Xeon).", "r²SCAN relaxation of the stack in our DFT code, 10 runs (369 atoms): 326 to 943 s each on 16 vCPUs (Intel Xeon)."]}